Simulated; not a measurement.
{"formula": "Y4IrAl12", "space_group": "Im-3m", "property": "plasma frequency and Fermi velocity", "method": {"name": "r²SCAN", "program": "The DFT code and BoltzTraP2 26.3.1", "known_error": "In our tests on 28 metals, its plasma frequencies missed the measured ones by 13% in the median and were mostly too high, most of all in the magnets Fe and FeSn, at 1.7 and 2.6 times the measured."}, "notes": ["BoltzTraP2 interpolated the bands from 195 irreducible k-points. The sums over the Fermi surface are at 300 K, without spin–orbit coupling. The plasma frequency is Drude's, unscreened. All electrons are taken to have one mean free path λ, which isn't calculated. Correlations that make electrons heavier are left out."], "values": {"plasma_frequency_eV": 3.54, "rms_fermi_velocity_1e5_m_per_s": 6.19, "resistivity_times_mean_free_path_1e-16_ohm_m2": 25.3}, "structure": {"cell": {"a": 8.608}, "sites": [["Y", "8c", 0.25, 0.25, 0.25], ["Ir", "2a", 0, 0, 0], ["Al", "12d", 0.25, 0, 0.5], ["Al", "12e", 0.2876, 0, 0]], "relaxed_in": "r²SCAN", "starting_structure": "a calculated one from the Alexandria database"}, "ground_state": {"method": "r²SCAN", "program": "dft", "energy_above_hull_meV_per_atom": 32, "magnetic_order": "none"}, "notes_on_the_results": {"notes": ["On their own k-mesh, these sums have 0.23 states per eV and atom at the Fermi level."]}, "run_times": {"this_property": ["r²SCAN single point with band energies (17 atoms, 6×6×6 k-mesh, bands at 20 k-points): 11 s on 4 vCPUs (AMD EPYC).", "r²SCAN single point with band energies, 6 runs (17 atoms, 6×6×6 k-mesh): from 8 s (bands at 35 k-points) to 18 s (bands at 320 k-points) on 16 vCPUs (AMD EPYC), summing to 79 s.", "BoltzTraP2, band interpolation and Boltzmann transport, 4 runs (17 atoms): from 4 s (5 bands, 20 irreducible k-points) to 7 s (6 bands, 195 irreducible k-points) on 4 vCPUs (AMD EPYC), summing to 22 s.", "Together these used 23 vCPU-minutes."]}}